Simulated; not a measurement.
{"formula": "CeCr(AsO4)2", "space_group": "P-3", "property": "Bader charges", "method": {"name": "r²SCAN+U (U = 1 eV on Ce and 1 eV on Cr), with Bader's analysis of the density", "program": "our DFT code", "known_error": "In our tests on over 100 crystals, our DFT code's and VASP's mean charges of an element differed by 0.01 e in the median, and by about 0.3 e at most, in perchlorates, where our DFT code's match a calculation with all the electrons."}, "notes": ["A Bader charge is not an oxidation state: in a salt it's usually smaller, and in an alloy it also counts how the atoms share the space.", "Our own script averages the atoms' charges, and gives any maximum of the density on a bond between two like atoms of a non-metal or metalloid to those atoms.", "The remaining notes are on the crystal's structure and ground state.", "In our tests on oxides, the gap in r²SCAN with a U missed measured ones by 0.5 eV on average, and was about as often too wide as too narrow.", "r²SCAN+U can choose the wrong magnetic order, or give one to a crystal that really has none.", "With a U, an order of the d orbitals can distort a crystal far more than it really does."], "caution": "The crystal's structure or ground state is in some doubt; see the notes after the results.", "values": {"mean_charges_e": {"Ce": 2.27, "Cr": 1.96, "As": 2.83, "O": -1.24}, "mean_basin_volumes_Å3": {"Ce": 18.1, "Cr": 7.6, "As": 7.7, "O": 14.0}}, "structure": {"cell": {"a": 5.051, "c": 6.92}, "sites": [["Ce", "1a", 0, 0, 0], ["Cr", "1b", 0, 0, 0.5], ["As", "2d", "1/3", "2/3", 0.2528], ["O", "2d", "1/3", "2/3", 0.0105], ["O", "6g", 0.0485, 0.3162, 0.3159]], "relaxed_in": "r²SCAN+U (U = 1 eV on Ce and 1 eV on Cr)", "starting_structure": "a calculated one from the Alexandria database"}, "ground_state": {"method": "r²SCAN+U", "program": "our DFT code", "energy_above_hull_meV_per_atom": 75, "magnetic_order": "ferromagnetic", "kind_of_order_is_decided_in_this_method": false}, "notes_on_the_results": {"notes": ["The remaining notes are on the crystal's structure and ground state.", "The crystal's relaxation moved far from the starting structure.", "The crystal's relaxation began in space group P-3m1 with 12 atoms in the primitive cell, and didn't keep that symmetry.", "The magnetic order is undecided, since the lowest states are too close to rank with confidence."]}, "run_times": {"this_property": ["Our DFT code, r²SCAN+U single point with Bader charges (12 atoms, 288 k-points, spin-polarised): 32 s on 16 vCPUs (Intel Xeon)."]}}